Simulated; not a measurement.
{"formula": "NaTcCl4", "space_group": "P-1", "property": "refractive index and optical absorption", "method": {"name": "r²SCAN+rVV10 by independent particles, moved to HSE06's gap, without excitons, local fields, phonons or spin–orbit coupling", "program": "dft", "known_error": "We have no test on magnets, and in our tests on 54 other crystals with direct gaps over 1.2 eV, it missed the refractive index measured below the gap by 3% on average."}, "notes": ["In a magnet one shift for all transitions is crude, and those within an ion's own shell, which colour many such crystals, are missing. Local fields would lower the index and the absorption most for light polarised perpendicular to its layers. In our tests on four layered semiconductors, that index less the one within the layers was 0.2 to 0.6 too high, so a large birefringence may be half the real one, and a small one many times too small or of the wrong sign.", "The onsets share the error of HSE06's gap. In our one test on a magnet of a 4d or 5d metal HSE06's gap was about 2 eV wider than the measured one, and in 44 magnetic insulators of 3d metals it missed by 0.7 eV on average.", "Coordinates of k are in the reciprocal axes of the conventional cell.", "The remaining notes are on the crystal's structure and ground state.", "Without a U, the gap in r²SCAN+rVV10 of a compound with moments on an open d shell can be several times too narrow.", "r²SCAN+rVV10 can choose the wrong magnetic order, or give one to a crystal that really has none."], "caution": "The crystal's structure or ground state is in some doubt; see the notes after the results.", "structure": {"cell": {"a": 7.585, "b": 7.054, "c": 7.891, "alpha": 77.41, "beta": 49.21, "gamma": 62.13}, "sites": [["Na", "2i", 0.0358, 0.2334, 0.494], ["Tc", "2i", 0.4962, 0.6544, 0.5035], ["Cl", "2i", 0.0577, 0.8855, 0.7656], ["Cl", "2i", 0.068, 0.4174, 0.7547], ["Cl", "2i", 0.4616, 0.8194, 0.2303], ["Cl", "2i", 0.4733, 0.3509, 0.2209]], "relaxed_in": "r²SCAN+rVV10", "starting_structure": "a calculated one from the Alexandria database"}, "values": {"refractive_index_at_long_wavelengths": 2.08, "electronic_permittivity": 4.33, "refractive_index_at_589_nm": 2.2, "refractive_index_at_589_nm_by_polarisation": {"nearly perpendicular to the ab plane": 2.13, "at 27° from a": 2.21, "at 3° from b": 2.25}, "birefringence_at_long_wavelengths": 0.091, "birefringence_at_589_nm": 0.126, "abbe_number": 10, "onset_of_direct_absorption_at_1_per_μm_eV": 3.0, "onset_above_band_gap_eV": 0.05, "onset_of_direct_absorption_at_10_per_μm_eV": 3.01, "direct_absorption_at_589_nm_per_μm": 0, "efficiency_of_an_ideal_solar_cell_0.5_μm_thick_by_direct_absorption_percent": 4.3}, "ground_state": {"method": "r²SCAN+rVV10", "program": "dft", "energy_above_hull_meV_per_atom": 45, "magnetic_order": "antiferromagnetic"}, "notes_on_the_results": {"notes": ["Every transition is moved up by 1.24 eV, which makes the least direct gap 3.00 eV, as in HSE06. The band gap in HSE06 is 2.94 eV, and without phonons nothing is absorbed between the two.", "The transition across r²SCAN+rVV10's least direct gap, at the zone-boundary point k = (0.5, 0, 0), is weak: its Kane energy 2|p|²/m is 0.07 eV, as a mean over polarisations. The first transition at that point whose mean Kane energy is 1 eV or more lies 1.82 eV higher. But absorption is strong just above that gap, so the transition across the least direct gap doesn't describe the edge.", "The polarisations' onsets lie close together: their spread, from where one reaches 1 per μm to where all do, is 0.01 eV.", "Up to 10 eV, the mean ε₂, smoothed by 0.1 eV, has 5 peaks, of which the lowest in energy and the most prominent are 2.0 at 3.1 eV, 6.8 at 4.6 eV, 3.9 at 6.4 eV and 4.6 at 7.7 eV.", "Sunlight (AM1.5G) offers 2.2 mA/cm² above the band gap of 2.94 eV, of which a film 500 nm thick on a mirror, with no reflection at its front, absorbs 1.8 by direct transitions. With only the radiative loss of a perfect absorber with that gap, a film's efficiency would be 4.3%.", "The remaining notes are on the crystal's structure and ground state.", "The crystal's relaxation moved far from the starting structure."]}, "run_times": {"this_property": ["HSE06 single point with band energies (12 atoms, 36 k-points, bands at 7 k-points, spin-polarised): 89 s on 16 vCPUs (Intel Xeon).", "r²SCAN+rVV10 single point with independent-particle optics (12 atoms, 150 k-points, 115 bands, k·p interpolation between the k-points, spin-polarised): 2.1 min on 16 vCPUs (Intel Xeon).", "r²SCAN+rVV10 single point with independent-particle optics (12 atoms, 150 k-points, 1 k-point for the optics, 31 empty bands, spin-polarised): 2.2 min on 16 vCPUs (Intel Xeon).", "Together these used 93 vCPU-minutes."]}}